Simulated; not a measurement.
{"formula": "YSbTe", "space_group": "Pnma", "property": "electric field gradients and quadrupole couplings", "method": {"name": "r²SCAN+rVV10", "program": "dft", "known_error": "In our tests on 74 crystals, 83 quadrupole couplings of various elements lay typically 10% from the measured ones, and within 25% four times in five, though small ones can be far off."}, "notes": ["The gradients are for atoms at rest. Vzz is the tensor's principal value of largest size. A coupling is the size of eQVzz/h, for the isotope's tabulated quadrupole moment Q (Stone, IAEA, INDC(NDS)-0833, 2021).", "Spin–orbit coupling is left out, which can move the gradients at and beside Sb and Te. In our tests it moved some heavy elements' by next to nothing, and Bi's in Bi₂Se₃ by over half.", "The remaining notes are on the crystal's structure and ground state.", "Without spin–orbit coupling, a narrow gap in r²SCAN+rVV10 of a compound of Sb, Te, Hg or Tl can be too wide as well as too narrow."], "caution": "Some of these results are doubtful; see the notes after them.", "values": {"sites": {"Y": {"Vzz_1e21_V_per_m2": -2.2, "asymmetry": 0.55}, "Sb": {"Vzz_1e21_V_per_m2": -38.4, "asymmetry": 0.16, "Vzz_axis": "at 88° to its shortest bond (to Sb)", "isotope": "121Sb", "quadrupole_coupling_size_MHz": 505, "highest_NQR_line_MHz": 151}, "Te": {"Vzz_1e21_V_per_m2": -4.53, "asymmetry": 0.85}}}, "structure": {"cell": {"a": 7.82, "b": 4.211, "c": 10.244}, "sites": [["Y", "4c", 0.2237, 0.25, 0.1603], ["Sb", "4c", 0.1122, 0.25, 0.457], ["Te", "4c", 0.0782, 0.25, 0.8474]], "relaxed_in": "r²SCAN+rVV10", "starting_structure": "a calculated one from the Alexandria database"}, "ground_state": {"method": "r²SCAN+rVV10", "program": "dft", "energy_above_hull_meV_per_atom": 33, "magnetic_order": "none"}, "notes_on_the_results": {"notes": ["By Löwdin's projections, Sb's p orbital along the axis of Vzz holds 1.42 electrons, and the two across it 1.01 each on average. These counts move charge from anions to cations, so they compare only between sites with like neighbours, and to about 0.03 electron. In our tests such counts followed large changes of a gradient, but not always those of about 10%.", "Where the asymmetry is near 1, Vzz's sign and axis say little.", "The remaining notes are on the crystal's structure and ground state.", "The crystal lies 33 meV per atom above another structure of this formula, one built by analogy with a form of LaSbTe, in space group Pnma too but with its atoms arranged differently."]}, "run_times": {"this_property": ["r²SCAN+rVV10 single point with electric field gradients (12 atoms, 120 k-points): 27 s on 4 vCPUs (AMD EPYC).", "r²SCAN+rVV10 single point (12 atoms, 120 k-points): 36 s on 4 vCPUs (AMD EPYC).", "Together these used 4.2 vCPU-minutes."]}}